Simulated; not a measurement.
{"title": "Co-reactant's ligand exchange, on α-cristobalite SiO₂(101) with 4.9 single silanols per nm²: first AlMe₂(OiPr) monomer binds at O–H and loses Me as CH₄; and in this step N₂H₄ replaces the grafted group's Me with NHNH₂, releasing CH₄", "sort": "co-reactant's ligand exchange", "process": "Steps of this sort occur in a co-reactant's half-cycle of atomic layer deposition. These molecules and this surface are one of many combinations that were calculated for comparison, and need not be a working process.", "equation": "O–AlMe(OiPr)* + N₂H₄ → O–Al(OiPr)(NHNH₂)* + CH₄", "notation": "A star marks what is bound to the surface. The atoms before a grafted atom count the surface's hydrogens that its ligands have taken, and it may be bonded to more. Me is methyl and OiPr is isopropoxo.", "surface": "α-cristobalite SiO₂(101) with 4.9 single silanols per nm², carrying the product of O–H* + AlMe₂(OiPr) → O–AlMe(OiPr)* + CH₄. Its Al atom is bonded to one O and one OH of the face's own", "molecules": ["AlMe₂(OiPr), isopropoxodimethylaluminium (DMAI)", "N₂H₄, hydrazine", "CH₄, methane"], "series": [{"series": "on several surfaces: first AlMe₂(OiPr) monomer binds at X–H and loses Me as CH₄; and in this step N₂H₄ replaces the grafted group's Me with NHNH₂, releasing CH₄", "what_changes": "the surface", "here": "α-cristobalite SiO₂(101) with 4.9 single silanols per nm²"}, {"series": "on α-cristobalite SiO₂(101) with 4.9 single silanols per nm²: first a precursor of Al binds at O–H and loses Me as CH₄; and in this step N₂H₄ replaces the grafted group's Me with NHNH₂, releasing CH₄", "what_changes": "the rest of the precursor", "here": "AlMe₂(OiPr) monomer"}, {"series": "on α-cristobalite SiO₂(101) with 4.9 single silanols per nm²: first AlMe₂(OiPr) monomer binds at O–H and loses Me as CH₄; and in this step HY replaces the grafted group's Me with Y, releasing CH₄", "what_changes": "the molecule HY", "here": "N₂H₄"}], "method": {"slab": "The slab was cut from the bulk crystal, with two sheets of tetrahedra. Its lowest layers are held at the bulk's places, and their cut bonds are capped with H. Its top was annealed with the learned potential PET-MAD-S 1.6, and r²SCAN+rVV10 then chose among several forms. The cell has r²SCAN+rVV10's own lattice constants. For this record DFT relaxed all but the 40 held atoms of the slab's 127 (AlSi₃₂C₄H₂₅O₆₅), in a periodic cell of 12.86 by 12.86 Å at 99° (1.63 nm²) that is 25 Å high. Any DFT that went into making the slab beforehand, as for its lattice constants, was done in our DFT code, another plane-wave PAW code.", "dft": "Plane-wave PAW DFT in VASP 6.6.1, with a cutoff of 500 eV, the Γ point alone, Gaussian smearing of 0.01 eV and a dipole correction. Each gas is one molecule in a box, at the same cutoff. The PAW datasets are VASP's Al, C_GW_new, H_GW, N_GW_new, O_GW_new and Si, whose projectors are applied in real space on slabs. Structures were converged on r²SCAN+rVV10's own forces, to 0.03 eV/Å unless a doubt says otherwise, by our optimiser, in which a learned potential only chooses the next point. Each energy is then a single point from a fresh start, with its total moment held at a whole number. Where a closed shell on a slab had orbitals that polarise easily, or a narrow gap, a start with opposed moments was tried too, and a triplet if that won, if the gap was narrow or, in r²SCAN+rVV10, if one atom had filled and empty levels close together. A molecule with a small gap was tried at other total moments. Other methods began from r²SCAN+rVV10's moments, and on a slab kept an open shell's total. The lowest state is given, and that search can miss a lower one. The values in HSE06-D3(BJ), rev-vdW-DF2 and RPBE are such single points on r²SCAN+rVV10's structures, and not those methods' own minima or saddles. RPBE has no dispersion term, so can put a state that dispersion binds, as it does a large adsorbed molecule, far too high. Short launches in RPBE start each run, seed its spins, and print the charges of r²SCAN+rVV10's orbitals, which they then hold still. Their energies and forces, of which VASP can warn, aren't used.", "search": "Paths were searched with the potential PET-MAD (PET-MAD-S 1.6, learned from r²SCAN without spin), with D3(BJ) added. From 3 choices of reacting atoms it relaxed 252 poses with the bonds half made, tried to climb from 33 of them to saddles, and drove the bonds from 20 other starts, and found 31 paths, repeats included. The choices were of these sorts: at the grafted Al, with the molecule's hydrogen going straight to the Me; at the grafted Al, with the molecule's proton passed on by an OH bonded to one Si; at the grafted Al, with the molecule's proton passed on by an OH bonded to one Al and one Si. A second learned potential made 178 further searches for saddles and relaxed 200 poses of the adsorbed gas. The path that is given began as the second potential's proposal. 6 of the lowest paths were then tried in DFT. The record gives one that runs downhill from the gas if there is one, and otherwise the lowest, preferring those without side reactions. Each saddle has a negative curvature in DFT, and was followed down on both sides. A lower path, or another reaction altogether, may exist. Any barrier between the gas and the path's start wasn't searched for in DFT.", "clusters": "A value “on a cluster” is the slab's in HSE06-D3(BJ), plus the named method's less HSE06-D3(BJ)'s on CH17AlN2O4Si2, which is cut from each structure around the reacting atoms, with H on its 8 cut bonds. A gas is its own cluster. Those runs are PySCF's, all-electron and scalar-relativistic (X2C), with density fitting and no counterpoise correction. The functionals are in x2c-TZVPPall with added diffuse functions, and the VV10 and rVV10 terms are evaluated on densities that were converged without them. CCSD(T) is on restricted Hartree–Fock orbitals in x2c-TZVPPall, with a frozen core, and without the empty natural orbitals that MP2 and HSE06 hardly fill. MP2 adds those orbitals and the step to x2c-QZVPPall with diffuse functions, without extrapolating. Whatever the cluster leaves out, such as most of a molecule's binding by dispersion, stays the hybrid's. As a test of the cut, the change from r²SCAN+rVV10 to HSE06-D3(BJ) in the barrier differs by 0.00 eV between cluster and slab, or 0% of that value. In six other cases, ωB97M-V's values on a cluster lay a mean 0.07 eV (6%) from its values on the whole slab in our DFT code, mostly binding more, and 0.19 eV (25%) for one adsorption.", "zero_point_terms": "They are harmonic, from the vibrations of 15 atoms at and around the reacting bonds, with all the others held. Each is for r²SCAN+rVV10's own states, and needn't suit a method whose value is between others. DFT's are from central differences of 0.03 Å, which soften the turning of an X–H, so that a free H₂'s or HF's reads up to about 200i cm⁻¹. "}, "known_errors": ["This sort of step missed our check against measurements. Against 4 measured apparent activation energies, of silanes with silica's OH and of water with Al–CH₃, with zero-point terms added, r²SCAN+rVV10 was off by 0.27 eV on average (31% of their mean size), and too low in 2. On the same structures the error was 0.26 eV (30%) in HSE06-D3(BJ), 0.28 eV (33%) in rev-vdW-DF2, 0.48 eV (56%) in RPBE. Of 5 differences over 0.3 eV between those cases, r²SCAN+rVV10 had the right sign in 3, and was off by 0.45 eV (55%) on average. One reference was measured in supercritical CO₂, and one is our slope through two measured rates. No barrier of a metal precursor, or on a nitride, was checked. As a rough test of energies, one molecule's ligand exchanges in r²SCAN+rVV10 released this share of a whole cycle's measured heat, which includes the film's condensation: 72% for Al₂O₃. These checks, and any counts of repeated searches, are from calculations in our DFT code, another code. On our DFT code's structures for 81 cases, VASP's barriers and energies differed from that code's by a mean 0.016 eV in r²SCAN+rVV10 (1.4% of their mean size), by 0.009 eV or less in HSE06-D3(BJ) and RPBE (under 1%), and by 0.031 eV in rev-vdW-DF2 (3%). In the 38 quickest of 64 cases that were repeated whole, r²SCAN+rVV10's values differed by a median 0.013 eV (1%). But three of those searches ended with another path or site, and had values up to fourfold, or 1.5 eV, apart.", "In 97 random steps of this kind, searched with one potential, a second search with twice the tries found a path more than 0.1 eV lower, or one with no barrier, in 16, where barriers averaged 0.9 eV. Three slower ones hadn't ended, and neither search can find a mechanism that wasn't among its routes.", "In our DFT code, a finer k-mesh moved barriers and reaction energies by under 0.01 eV on average (under 1%), and by 0.17 eV at most.", "Energies are electronic ones, extrapolated to no smearing, with no zero-point, thermal or entropy terms and no spin–orbit coupling. They hold for this slab and coverage, and the slab's size wasn't varied for this case."], "reacting_bonds": {"site_and_mechanism": "at the grafted Al, with the molecule's hydrogen going straight to the Me", "bonds_to_form": ["H130–C113", "Al112–N128"], "bonds_to_break": ["N128–H130", "Al112–C113"]}, "outcome": "One saddle was found on the path.", "values": [{"quantity": "barrier", "definition": "The energy of the saddle less that of the path's start.", "eV": {"r²SCAN+rVV10": 1.48, "CCSD(T) on a cluster": 1.71, "HSE06-D3(BJ)": 1.53, "rev-vdW-DF2": 1.44, "RPBE": 1.4, "ωB97M-V on a cluster": 1.66}, "agreement": "The slab's 3 methods with dispersion span 0.09 eV, or 6% of r²SCAN+rVV10's value.", "zero_point_term_to_add_eV": {"r²SCAN+rVV10": -0.15}}, {"quantity": "saddle's energy from the gas", "definition": "The energy of the saddle less that of the reactants apart. It's negative where the saddle lies below the gas's level.", "eV": {"r²SCAN+rVV10": 0.47, "CCSD(T) on a cluster": 0.77, "HSE06-D3(BJ)": 0.57, "rev-vdW-DF2": 0.52, "RPBE": 0.94, "ωB97M-V on a cluster": 0.73}, "agreement": "The slab's 3 methods with dispersion agree on the sign, and span 0.10 eV, or 21% of r²SCAN+rVV10's value. RPBE, without dispersion, has the same sign as r²SCAN+rVV10.", "zero_point_term_to_add_eV": {"r²SCAN+rVV10": -0.05}}, {"quantity": "reverse barrier", "definition": "The energy of the saddle less that of the path's end.", "eV": {"r²SCAN+rVV10": 1.34, "CCSD(T) on a cluster": 1.64, "HSE06-D3(BJ)": 1.36, "rev-vdW-DF2": 1.31, "RPBE": 1.43, "ωB97M-V on a cluster": 1.58}, "agreement": "The slab's 3 methods with dispersion span 0.05 eV, or 4% of r²SCAN+rVV10's value.", "zero_point_term_to_add_eV": {"r²SCAN+rVV10": -0.06}}, {"quantity": "adsorption energy", "definition": "The energy of the path's start less that of the reactants apart. It's negative where the gas binds. The value includes a change of the surface's own, in which O105–Al112 parted. Only places near the reacting sites were searched.", "eV": {"r²SCAN+rVV10": -1.01, "CCSD(T) on a cluster": -0.94, "HSE06-D3(BJ)": -0.97, "rev-vdW-DF2": -0.93, "RPBE": -0.46, "ωB97M-V on a cluster": -0.93}, "agreement": "The slab's 3 methods with dispersion agree on the sign, and span 0.08 eV, or 8% of r²SCAN+rVV10's value. RPBE, without dispersion, has the same sign as r²SCAN+rVV10.", "zero_point_term_to_add_eV": {"r²SCAN+rVV10": 0.1}}, {"quantity": "reaction energy", "definition": "The energy of the products apart less that of the reactants apart. It's negative where the step releases energy. The surface after was relaxed from this path's end, and may not be in its lowest form.", "eV": {"r²SCAN+rVV10": -0.7, "CCSD(T) on a cluster": -0.71, "HSE06-D3(BJ)": -0.61, "rev-vdW-DF2": -0.63, "RPBE": -0.58, "ωB97M-V on a cluster": -0.67}, "agreement": "The slab's 3 methods with dispersion agree on the sign, and span 0.09 eV, or 13% of r²SCAN+rVV10's value. RPBE, without dispersion, has the same sign as r²SCAN+rVV10.", "zero_point_term_to_add_eV": {"r²SCAN+rVV10": 0.0}}, {"quantity": "reaction energy to the lowest product found", "definition": "The same equation's energy, to the lowest product of a separate search over sites and conformers, which a learned potential proposed and DFT relaxed. No path to that product was calculated. This case's series take this value. Its route or site, before it relaxed: at the grafted Al, with the molecule's hydrogen going straight to the Me. In it Al112 is bonded to O98, O120, N128 and O105; N128 is bonded to H131, N129 and Al112.", "eV": {"r²SCAN+rVV10": -1.2, "HSE06-D3(BJ)": -1.08, "rev-vdW-DF2": -1.12, "RPBE": -0.84}, "agreement": "The slab's 3 methods with dispersion agree on the sign, and span 0.12 eV, or 10% of r²SCAN+rVV10's value. RPBE, without dispersion, has the same sign as r²SCAN+rVV10."}, {"quantity": "reaction energy before anything leaves", "definition": "The energy of the path's end less that of the reactants apart.", "eV": {"r²SCAN+rVV10": -0.86, "CCSD(T) on a cluster": -0.88, "HSE06-D3(BJ)": -0.79, "rev-vdW-DF2": -0.79, "RPBE": -0.49, "ωB97M-V on a cluster": -0.84}, "agreement": "The slab's 3 methods with dispersion agree on the sign, and span 0.07 eV, or 8% of r²SCAN+rVV10's value. RPBE, without dispersion, has the same sign as r²SCAN+rVV10.", "zero_point_term_to_add_eV": {"r²SCAN+rVV10": 0.01}}, {"quantity": "desorption energy of what leaves", "definition": "The energy of the products apart less that of the path's end. It includes the surface's relaxation afterwards, and no barrier to it was searched for.", "eV": {"r²SCAN+rVV10": 0.16, "CCSD(T) on a cluster": 0.17, "HSE06-D3(BJ)": 0.18, "rev-vdW-DF2": 0.16, "RPBE": -0.1, "ωB97M-V on a cluster": 0.17}, "agreement": "The slab's 3 methods with dispersion agree on the sign, and span 0.02 eV, or 12% of r²SCAN+rVV10's value. RPBE, without dispersion, has the opposite sign to r²SCAN+rVV10.", "zero_point_term_to_add_eV": {"r²SCAN+rVV10": -0.01}}], "rate_constants": {"about": "log₁₀ of rates in s⁻¹ over one saddle at one site, by harmonic transition-state theory. Each takes its method's energies, and r²SCAN+rVV10's quantum vibrations of the atoms that the zero-point terms cover, with those under 50 cm⁻¹ raised to that. The spread is that of the methods with dispersion. It isn't the whole error, since tunnelling, other paths, anharmonic motion and the other atoms' entropy are left out. None is given where a barrier is too low for the theory, or from a molecule that the method binds by under 3kT. They haven't been checked against measurements, and aren't rates of growth or etching.", "tables": [{"of": "From the gas over the saddle. It's for a free site and an ideal gas at 1 Torr, and holds while adsorbed molecules mostly desorb again. None is given where they would mostly fill the site.", "rates": [{"celsius": 100, "log10_per_second": {"r²SCAN+rVV10": null, "CCSD(T) on a cluster": -8.7, "HSE06-D3(BJ)": null, "rev-vdW-DF2": -5.3, "RPBE": -11.0, "ωB97M-V on a cluster": -8.3}}, {"celsius": 200, "log10_per_second": {"r²SCAN+rVV10": -3.5, "CCSD(T) on a cluster": -6.6, "HSE06-D3(BJ)": -4.5, "rev-vdW-DF2": -4.0, "RPBE": -8.4, "ωB97M-V on a cluster": -6.3}, "spread_in_decades": 3.1}, {"celsius": 300, "log10_per_second": {"r²SCAN+rVV10": -2.6, "CCSD(T) on a cluster": -5.2, "HSE06-D3(BJ)": -3.5, "rev-vdW-DF2": -3.0, "RPBE": -6.7, "ωB97M-V on a cluster": -4.9}, "spread_in_decades": 2.6}, {"celsius": 400, "log10_per_second": {"r²SCAN+rVV10": -2.0, "CCSD(T) on a cluster": -4.2, "HSE06-D3(BJ)": -2.7, "rev-vdW-DF2": -2.3, "RPBE": -5.5, "ωB97M-V on a cluster": -4.0}, "spread_in_decades": 2.2}]}, {"of": "From the path's start over the saddle. The molecule can desorb instead, so this doesn't rank gases by how readily they react.", "rates": [{"celsius": 100, "log10_per_second": {"r²SCAN+rVV10": -5.6, "CCSD(T) on a cluster": -8.6, "HSE06-D3(BJ)": -6.3, "rev-vdW-DF2": -5.1, "RPBE": -4.4, "ωB97M-V on a cluster": -8.0}, "spread_in_decades": 3.5}, {"celsius": 200, "log10_per_second": {"r²SCAN+rVV10": -1.7, "CCSD(T) on a cluster": -4.1, "HSE06-D3(BJ)": -2.3, "rev-vdW-DF2": -1.4, "RPBE": -0.8, "ωB97M-V on a cluster": -3.7}, "spread_in_decades": 2.7}, {"celsius": 300, "log10_per_second": {"r²SCAN+rVV10": 0.8, "CCSD(T) on a cluster": -1.2, "HSE06-D3(BJ)": 0.3, "rev-vdW-DF2": 1.1, "RPBE": 1.5, "ωB97M-V on a cluster": -0.8}, "spread_in_decades": 2.3}, {"celsius": 400, "log10_per_second": {"r²SCAN+rVV10": 2.6, "CCSD(T) on a cluster": 0.9, "HSE06-D3(BJ)": 2.2, "rev-vdW-DF2": 2.8, "RPBE": 3.2, "ωB97M-V on a cluster": 1.2}, "spread_in_decades": 1.9}]}, {"of": "Backwards from the path's end over the saddle. The molecule can desorb instead, so this doesn't rank gases by how readily they react.", "rates": [{"celsius": 100, "log10_per_second": {"r²SCAN+rVV10": -6.7, "CCSD(T) on a cluster": -10.9, "HSE06-D3(BJ)": -7.1, "rev-vdW-DF2": -6.4, "RPBE": null, "ωB97M-V on a cluster": -10.0}, "spread_in_decades": 4.5}, {"celsius": 200, "log10_per_second": {"r²SCAN+rVV10": -3.2, "CCSD(T) on a cluster": -6.5, "HSE06-D3(BJ)": -3.5, "rev-vdW-DF2": -2.9, "RPBE": null, "ωB97M-V on a cluster": -5.8}, "spread_in_decades": 3.6}, {"celsius": 300, "log10_per_second": {"r²SCAN+rVV10": -1.0, "CCSD(T) on a cluster": -3.6, "HSE06-D3(BJ)": -1.2, "rev-vdW-DF2": -0.7, "RPBE": null, "ωB97M-V on a cluster": -3.1}, "spread_in_decades": 2.9}, {"celsius": 400, "log10_per_second": {"r²SCAN+rVV10": null, "CCSD(T) on a cluster": null, "HSE06-D3(BJ)": 0.5, "rev-vdW-DF2": null, "RPBE": null, "ωB97M-V on a cluster": null}}]}]}, "notes": ["HSE06-D3(BJ)'s exact exchange is on VASP's coarser grid (PRECFOCK = Fast). "], "states": {"about": "All of these are r²SCAN+rVV10's, unless a key names another method. An atom's number is its place in the cell, and a bonded neighbour is any atom within about 1.3 times the sum of the covalent radii, which at a saddle can be a mere contact. Energies count from the surface before the step, with any arriving gas far away. An imaginary wavenumber is from DFT's curvature along a direction that the optimiser's model gave, so its size is roughly a lower limit. Stiff vibrations are the harmonic ones above 1300 cm⁻¹, of the atoms around the reacting bonds alone. A slab's gap and edges are those of the whole thin slab at its k-points, surface states and underside included, so they aren't the material's own. Where a molecule has no bound empty level, its LUMO is a state of its box. The dipole is the whole cell's, and is positive where its positive end is on top. Bader's charges are from VASP's smooth valence density, in basins that critic2 found, and in tests lay up to 0.23 e from those of our DFT code (about 6% of Si's, and 10% of H's). ", "in_order": [{"state": "the surface before the step", "is": "a minimum", "lengths_Å": {"Al112–C113": 1.94}, "stiff_vibrations_per_cm": [1441, 1446, 3002, 3075, 3083, 3616], "bonded_neighbours_Å": {"Al112": "O98 1.73, O120 1.74, O105 1.98, C113 1.94", "C113": "H114 1.10, H115 1.10, H116 1.10, Al112 1.94"}, "bader_charges_e": {"Al112": 2.42, "C113": -0.66}, "gap_eV": {"r²SCAN+rVV10": 5.28, "HSE06-D3(BJ)": 6.22}, "band_edges_from_the_vacuum_eV": {"r²SCAN+rVV10": {"highest_filled": -6.75, "lowest_empty": -1.47}, "HSE06-D3(BJ)": {"highest_filled": -7.5, "lowest_empty": -1.28}}, "dipole_e_Å": 0.03}, {"state": "the arriving gas", "is": "a molecule of N₂H₄", "lengths_Å": {"N128–H130": 1.02}, "stiff_vibrations_per_cm": [1328, 1666, 1680, 3418, 3430, 3524, 3530], "bonded_neighbours_Å": {"N128": "H131 1.01, H130 1.02, N129 1.43", "H130": "N128 1.02"}, "bader_charges_e": {"N128": -0.81, "H130": 0.4}, "homo_lumo_gap_eV": {"r²SCAN+rVV10": 5.76, "HSE06-D3(BJ)": 6.31}}, {"state": "the path's start", "is": "a minimum", "energy_eV": -1.01, "lengths_Å": {"H130–C113": 3.24, "Al112–N128": 2.03, "N128–H130": 1.02, "Al112–C113": 1.95}, "bonded_neighbours_Å": {"Al112": "O98 1.72, O120 1.74, C113 1.95, N128 2.03", "C113": "H114 1.10, H116 1.10, H115 1.10, Al112 1.95", "N128": "H130 1.02, H131 1.03, N129 1.46, Al112 2.03", "H130": "N128 1.02"}, "bader_charges_e": {"Al112": 2.41, "C113": -0.67, "N128": -1.03, "H130": 0.48, "sum over the atoms from the gas": 0.06}, "gap_eV": {"r²SCAN+rVV10": 5.5, "HSE06-D3(BJ)": 6.21}, "dipole_e_Å": 0.52, "other_bonds_since_the_reactants": "O105–Al112 parted"}, {"state": "the saddle", "is": "a saddle", "energy_eV": 0.47, "lengths_Å": {"H130–C113": 1.43, "Al112–N128": 1.89, "N128–H130": 1.37, "Al112–C113": 2.12}, "angles_deg": {"N128–H130–C113": 153, "Al112–C113–H130": 57, "H130–N128–Al112": 64, "C113–Al112–N128": 85}, "imaginary_wavenumber_per_cm": 1316, "bonded_neighbours_Å": {"Al112": "O98 1.69, O120 1.71, H130 1.78, N128 1.89, C113 2.12", "C113": "H114 1.09, H115 1.09, H116 1.11, Al112 2.12", "N128": "H131 1.02, N129 1.44, Al112 1.89", "H130": "Al112 1.78"}, "bader_charges_e": {"Al112": 2.46, "C113": -0.58, "N128": -1.06, "H130": 0.33}, "gap_eV": {"r²SCAN+rVV10": 5.14, "HSE06-D3(BJ)": 5.82}, "dipole_e_Å": 0.74, "other_bonds_since_the_reactants": "O105–Al112 parted"}, {"state": "the path's end", "is": "a minimum", "energy_eV": -0.86, "lengths_Å": {"H130–C113": 1.09, "Al112–N128": 1.8, "N128–H130": 3.87, "Al112–C113": 4.19}, "bonded_neighbours_Å": {"Al112": "O98 1.71, O120 1.72, O106 1.97, N128 1.80", "C113": "H116 1.09, H115 1.09, H114 1.09, H130 1.09", "N128": "H131 1.01, N129 1.45, Al112 1.80", "H130": "C113 1.09"}, "bader_charges_e": {"Al112": 2.46, "C113": -0.01, "N128": -1.15, "H130": -0.03}, "gap_eV": {"r²SCAN+rVV10": 4.06, "HSE06-D3(BJ)": 4.96}, "dipole_e_Å": 0.24, "other_bonds_since_the_reactants": "O106–Al112 formed, and O105–Al112 parted"}, {"state": "the surface after the step", "is": "a minimum", "lengths_Å": {"Al112–N128": 1.8}, "stiff_vibrations_per_cm": [1473, 1658, 3397, 3480, 3514, 3779], "bonded_neighbours_Å": {"Al112": "O98 1.72, O120 1.72, O106 1.97, N128 1.80", "N128": "H131 1.01, N129 1.45, Al112 1.80"}, "bader_charges_e": {"Al112": 2.46, "N128": -1.14}, "gap_eV": {"r²SCAN+rVV10": 4.07, "HSE06-D3(BJ)": 4.96}, "band_edges_from_the_vacuum_eV": {"r²SCAN+rVV10": {"highest_filled": -5.31, "lowest_empty": -1.25}, "HSE06-D3(BJ)": {"highest_filled": -6.07, "lowest_empty": -1.12}}, "dipole_e_Å": 0.26, "other_bonds_since_the_reactants": "O106–Al112 formed, and O105–Al112 parted"}, {"state": "the leaving gas", "is": "a molecule of CH₄", "lengths_Å": {"H130–C113": 1.09}, "bonded_neighbours_Å": {"C113": "H115 1.09, H114 1.09, H116 1.09, H130 1.09", "H130": "C113 1.09"}, "bader_charges_e": {"C113": 0.0, "H130": -0.01}, "homo_lumo_gap_eV": {"r²SCAN+rVV10": 9.67, "HSE06-D3(BJ)": 10.15}}]}, "structures": {"about": "Positions in Å of the reacting groups and the atoms that hold them, with the vacuum along +z. The slab is periodic in its plane, so two bonded atoms may be printed a cell apart. The minima and saddles are r²SCAN+rVV10's.", "the path's start": "O98 1.42 11.15 13.89; O106 1.05 14.90 14.28; Al112 1.44 11.75 15.50; C113 1.53 10.49 16.98; H114 1.02 9.54 16.75; H115 1.09 10.88 17.90; H116 2.57 10.23 17.22; O120 2.29 13.26 15.70; N128 -0.47 12.43 15.32; N129 -0.97 13.69 15.87; H130 -1.14 11.71 15.60; H131 -0.61 12.50 14.31; H132 -0.25 14.37 15.60; H133 -0.94 13.60 16.88", "the saddle": "O98 1.41 11.16 13.89; O106 1.06 14.95 14.30; Al112 1.22 12.02 15.33; C113 0.96 10.62 16.89; H114 0.47 9.67 16.65; H115 0.88 10.80 17.97; H116 2.04 10.45 16.72; O120 2.26 13.27 15.83; N128 -0.58 12.48 15.66; N129 -1.09 13.81 15.90; H130 -0.03 11.58 16.53; H131 -1.26 11.99 15.08; H132 -0.32 14.47 15.77; H133 -1.43 13.88 16.85", "the path's end": "O98 1.32 11.47 13.74; O106 1.31 14.55 14.16; Al112 1.03 12.73 14.87; C113 2.01 8.79 15.91; H114 1.57 7.94 15.38; H115 2.67 8.44 16.70; H116 2.57 9.40 15.20; O120 2.25 13.19 15.98; N128 -0.68 12.65 15.42; N129 -1.40 13.80 15.93; H130 1.20 9.40 16.34; H131 -1.32 12.15 14.81; H132 -0.72 14.51 16.18; H133 -1.86 13.53 16.80"}, "run_times": ["search for the lowest product with the learned potential PET-MAD and D3(BJ), 2 runs (132 to 133 atoms): 713 to 1,055 s each on 16 vCPUs (AMD EPYC).", "first guesses at the step's saddles with the learned potential PET-MAD and D3(BJ), 2 runs (132 to 133 atoms): 542 to 555 s each on 16 vCPUs (AMD EPYC, Intel Xeon).", "relaxations with a learned potential, and not DFT, 3 runs (127 to 133 atoms): 19 to 62 s each on one shared H100.", "checks of the proposed structures with the learned potential PET-MAD and D3(BJ), 3 runs (132 to 133 atoms): 58 to 1,596 s each on 8 vCPUs (AMD EPYC, Intel Xeon).", "search for the step's paths with the learned potential PET-MAD and D3(BJ) (133 atoms): 10,468 s on 16 vCPUs (AMD EPYC).", "searches for saddles and their ends with a learned potential, and not DFT, 3 runs (133 atoms): 19 to 322 s each on one shared H100.", "single points of a molecule or a capped cluster in HSE06-D3(BJ), ωB97M-V, r²SCAN+rVV10, in a triple-zeta basis, in PySCF, 7 runs (5 to 27 atoms): 11 to 265 s each on 8 vCPUs (AMD EPYC, Intel Xeon).", "CCSD(T) of a molecule or a capped cluster in a triple-zeta basis, with MP2 in a quadruple-zeta one, in PySCF, 5 runs (21 to 27 atoms): 484 to 2,030 s each on 16 vCPUs (AMD EPYC, Intel Xeon).", "CCSD(T) of a molecule or a capped cluster in a triple-zeta basis, with MP2 in a quadruple-zeta one, in PySCF, 2 runs (5 to 6 atoms): 8 to 12 s each on 8 vCPUs (AMD EPYC, Intel Xeon)."]}